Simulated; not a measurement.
{"formula": "Hf3Co2Au3", "space_group": "P-62m", "property": "magnetic moments under pressure", "method": {"name": "r²SCAN, from cells of slightly less and more volume with the shape and atoms relaxed, at 0 K", "program": "dft", "known_error": "In our tests of r²SCAN on three strongly magnetic metals, the net moment's fall with pressure was within 12% of the measured one in two of them, but three times too small in YFe₂, and in 29 crystals whose d ln m/d ln V was 1 or more, another meta-GGA found no magnetic order in half, and typically differed by a factor of two in the rest."}, "notes": ["The values leave out spin–orbit coupling.", "The remaining notes are on the crystal's structure and ground state.", "r²SCAN puts the magnetic metals Cr, Fe and Co too low in energy beside many of their compounds, so one that has been made can seem unstable, most of all where that element is among its competing phases.", "r²SCAN can give a metal moments that are too large, or that the real one lacks, and can choose the wrong order."], "values": {"log_moment_slope_with_log_volume": 3.93, "hydrostatic_bulk_modulus_GPa": 160}, "structure": {"cell": {"a": 7.003, "c": 3.176}, "sites": [["Hf", "3f", 0.4192, 0, 0], ["Co", "2d", "1/3", "2/3", 0.5], ["Au", "3g", 0.7657, 0, 0.5]], "relaxed_in": "r²SCAN", "starting_structure": "a calculated one from the Alexandria database"}, "ground_state": {"method": "r²SCAN", "program": "dft", "energy_above_hull_meV_per_atom": 16, "magnetic_order": "antiferromagnetic"}, "notes_on_the_results": {"notes": ["With 2% less and more volume (steps of 0.02 in ln V), and the shape and atoms relaxed, in the same magnetic order, the pressure changes by +3.35 and −3.04 GPa, which is a bulk modulus of 160 GPa. Each 1% of volume changes a by 0.30% and c by 0.40%.", "The integral of the spin density's size, which is 0.26 μB per atom, changes by −7.76% when squeezed and by +7.94% when stretched, so d ln m/d ln V is 3.93."]}, "run_times": {"this_property": ["r²SCAN relaxation in a fixed cell, 7 runs (8 atoms, 784 k-points, spin-polarised): from 21 s to 42 s (both of those: 2 steps) on 16 vCPUs (AMD EPYC), summing to 3.4 min."]}}